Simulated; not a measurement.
{"formula": "FeCoGa2", "space_group": "P4/mmm", "property": "Bader charges", "method": {"name": "r²SCAN, with Bader's analysis of the density", "program": "our DFT code", "known_error": "In our tests on over 100 crystals, our DFT code's and VASP's mean charges of an element differed by 0.01 e in the median, and by about 0.3 e at most, in perchlorates, where our DFT code's match a calculation with all the electrons."}, "notes": ["A Bader charge is not an oxidation state: in a salt it's usually smaller, and in an alloy it also counts how the atoms share the space.", "Our own script averages the atoms' charges, and gives any maximum of the density on a bond between two like atoms of a non-metal or metalloid to those atoms.", "Electrons between the atoms, as in an electride, count as an atom's unless the density has a maximum there.", "The remaining notes are on the crystal's structure and ground state.", "r²SCAN puts the magnetic metals Cr, Fe and Co too low in energy beside many of their compounds, so one that has been made can seem unstable, most of all where that element is among its competing phases.", "r²SCAN can give a metal moments that are too large, or that the real one lacks, and can choose the wrong order."], "caution": "The crystal's structure or ground state is in some doubt; see the notes after the results.", "values": {"mean_charges_e": {"Fe": -0.02, "Co": -0.32, "Ga": 0.17}, "mean_basin_volumes_Å3": {"Fe": 11.7, "Co": 12.2, "Ga": 12.2}}, "structure": {"cell": {"a": 4.188, "c": 2.751}, "sites": [["Fe", "1a", 0, 0, 0], ["Co", "1c", 0.5, 0.5, 0], ["Ga", "2e", 0, 0.5, 0.5]], "relaxed_in": "r²SCAN", "starting_structure": "a calculated one from the Open Quantum Materials Database"}, "ground_state": {"method": "r²SCAN", "program": "our DFT code", "energy_above_hull_meV_per_atom": 128, "magnetic_order": "antiferromagnetic"}, "notes_on_the_results": {"notes": ["The remaining notes are on the crystal's structure and ground state.", "Another structure of this formula, one from the Materials Project in space group P4/mmm too but with its atoms arranged differently, lies 35 meV per atom below the crystal."]}, "run_times": {"this_property": ["Our DFT code, r²SCAN single point with Bader charges (8 atoms, 2,048 k-points, spin-polarised): 82 s on 16 vCPUs (AMD EPYC)."]}}